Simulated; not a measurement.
{"formula": "Ti4CoRh3", "space_group": "P4/mmm", "property": "orbital make-up of the electronic states", "method": {"name": "r²SCAN, with Löwdin's projections of the states", "program": "our DFT code", "known_error": "In our tests on 61 crystals, our DFT code and VASP agreed within 0.05 eV on a centre and 1 point on a share nine times in ten, but another choice of orbitals often changes a share by 10 to 60% of itself, and typically moves a centre by 0.1 eV, or by 0.3 for an early metal's d and 0.7 for a metal's p."}, "notes": ["Our DFT code projects the states on free atoms' orbitals, made orthogonal by Löwdin's method, and our own script averages over energy, so counts and shares are approximate.", "A shell's centre is the mean energy of the middle 80% of its filled states, over all its element's atoms, and its marks are the means around their 10% and 90% points. Its count includes its share of the bonds, so a formally empty shell has one too.", "Energies are from the Fermi level, and states are counted down to −12 eV, or −17 for Ti 3d. A shell may have gaps between its marks, so its centre is a mean and needn't be a level. Weight in a distant band can pull a mark far out, and the centre too.", "Densities of states are of both spins, and are converged to about 5%, except beside narrow peaks and in dips. Those at the Fermi level are averaged over about 0.1 eV, so beside a steep edge they take in its tail.", "The rest of the states lies in shells that aren't named, such as most elements' outer s, or in no orbital, as between the atoms. Most metals' empty p shells aren't projected on, so their neighbours' counts and shares take in part of that weight.", "The remaining notes are on the crystal's structure and ground state.", "r²SCAN puts the magnetic metals Cr, Fe and Co too low in energy beside many of their compounds, so one that has been made can seem unstable, most of all where that element is among its competing phases.", "r²SCAN can give a metal moments that are too large, or that the real one lacks, and can choose the wrong order."], "structure": {"cell": {"a": 2.976, "c": 12.991}, "sites": [["Ti", "2g", 0, 0, 0.1153], ["Ti", "2g", 0, 0, 0.371], ["Co", "1c", 0.5, 0.5, 0], ["Rh", "1d", 0.5, 0.5, 0.5], ["Rh", "2h", 0.5, 0.5, 0.2403]], "relaxed_in": "r²SCAN", "starting_structure": "a calculated one from the Alexandria database"}, "values": {"filled_shells": {"Ti 3d": {"electrons_per_atom": 2.8, "centre_eV": -2.6, "lower_mark_eV": -4.8, "upper_mark_eV": -0.3}, "Co 3d": {"electrons_per_atom": 7.8, "centre_eV": -2.77, "lower_mark_eV": -4.3, "upper_mark_eV": -1.5}, "Rh 4d": {"electrons_per_atom": 8.3, "centre_eV": -3.55, "lower_mark_eV": -4.9, "upper_mark_eV": -1.9}}, "states_at_the_fermi_level_per_eV_per_atom": 0.89, "mean_states_per_eV_per_atom_in_ranges_from_the_fermi_level": {"−1.5 to 0 eV": 0.52, "−0.3 to 0 eV": 0.68, "0 to 0.3 eV": 1.18, "0 to 1.5 eV": 1.58}, "shares_at_the_fermi_level_percent": {"Ti 3d": 68, "Rh 4d": 19, "Co 3d": 3, "the rest": 10}, "states_at_the_fermi_level_per_eV_per_atom_of_its_element": {"Ti 3d": 1.21, "Co 3d": 0.24, "Rh 4d": 0.46}}, "ground_state": {"method": "r²SCAN", "program": "our DFT code", "energy_above_hull_meV_per_atom": 16, "magnetic_order": "ferromagnetic"}, "notes_on_the_results": {"notes": ["Within 1.5 eV of the Fermi level the density of states, per eV and atom and averaged over about 0.1 eV, is highest (2.11) at +1.20 eV. Within 1.5 eV of the Fermi level it is lowest (0.37) at −1.05 eV."]}, "run_times": {"this_property": ["Our DFT code, r²SCAN single point with density of states (8 atoms, 432 k-points, 2,420-point k-mesh for the density of states, spin-polarised): 34 s on 16 vCPUs (AMD EPYC)."]}}